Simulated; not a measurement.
{"subject": "2H-MoS₂ with Sb on 2.08% of the S sites (7.7×10²⁰ cm⁻³)", "series": ["Dopants on 2.08% of the S sites of 2H-MoS₂ (7.7×10²⁰ cm⁻³)", "Sb on S in 2H-MoS₂"], "host": {"name": "2H-MoS₂", "space_group": "P6_3/mmc", "conventional_vectors_ang": {"a": [3.173, 0.0, 0.0], "b": [-1.587, 2.748, 0.0], "c": [0.0, 0.0, 12.436]}, "about": "Its lattice was relaxed beforehand in our DFT code, with r²SCAN+rVV10. It's the bulk layered crystal, and not a monolayer. Where the cell has several layers, only one holds a dopant.", "conduction_edge_at": "0.53 of the way from Γ to K", "valence_edge_at": "Γ"}, "cell": {"about": "One neutral dopant in a periodic cell with the undoped lattice, so the dopants form an ordered array, all of them substitutional, with no pairs, clusters or compensating defects. It doesn't show whether so much can be dissolved, or how much of it would be active in a real sample. In particular, one neutral dopant can't form a negative DX centre by taking another's electron.", "formula": "Mo24S47Sb", "nearest_dopants_apart_ang": 11.0, "vectors_ang": [[0.0, 10.992, 0.0], [-9.52, 5.496, 0.0], [0.0, 0.0, 12.436]]}, "structure": {"method": "r²SCAN+rVV10 in VASP 6.6.1 (our patched build), on a k-mesh of 3×3×3, through Γ, with our own optimiser. PBEsol first relaxed 6 starts with no symmetry in a cell of 72 atoms: the dopant on its site, with its neighbours moved out or in, with a bond broken in either of two ways, and shaken. r²SCAN+rVV10 then relaxed the lowest few there, each with the symmetry that it nearly had, and the best once more with no symmetry and a bond stretched. A form with less symmetry is taken only if it's lower by about 0.03 eV. In r²SCAN+rVV10, a dopant whose valence differs from the replaced atom's began with a moment, and unless one is given lost it, or was lower without it. A hybrid's own relaxation, which wasn't run, might trap a carrier that this leaves free.", "site": "S site, beside 3 Mo", "point_group": "3m", "keeps_the_site's_symmetry": true, "dopant's_move_ang": 0.4, "bonds_ang": ["Mo 2.727", "Mo 2.727", "Mo 2.727"], "the_replaced_atom's_bonds_ang": ["Mo 2.405", "Mo 2.405", "Mo 2.405"], "atoms_near_the_dopant_ang": ["Sb 0.000 0.000 0.000", "Mo 0.000 1.869 1.986", "Mo -1.619 -0.935 1.986", "Mo 1.619 -0.935 1.986", "S -1.593 2.754 0.422", "S 3.182 0.002 0.422", "S 1.593 2.754 0.422", "S -1.589 -2.757 0.422", "S -3.182 0.002 0.422", "S 1.589 -2.757 0.422", "S 0.000 1.836 -2.730", "S -1.590 -0.918 -2.730", "S 1.590 -0.918 -2.730", "S 0.000 0.000 3.478", "Mo 3.183 1.838 1.975", "Mo 0.000 -3.675 1.975", "Mo -3.183 1.838 1.975"]}, "lattice_strain": {"method": "r²SCAN+rVV10 in VASP 6.6.1 (our patched build): the doped cell's stress, less the undoped cell's and corrected for the plane waves' cutoff and the forces left on its atoms, over the host's stiffness. This is the strain that would free the cell, to first order, averaged over the dopant's orientations. It includes the free carriers' own effect. The bands below are at the undoped lattice, and the gap's further change is the undoped host's under this strain, in r²SCAN+rVV10.", "known_error": "Against measured lattices, for 17 dopants in Si, Ge, diamond, GaAs, GaSb and two oxides, the median error in the strain over the dopants' density was 0.25 Å³, or 9%, with every sign right, which passed our check. In those oxides, Nb's in SrTiO₃ was 1% too large, and Sn's in In₂O₃ 37% too small. It has no layered host.", "mean_linear_strain_percent": 0.166, "by_axis_percent": {"across c": 0.314, "along c": -0.129}, "linear_strain_over_the_dopants'_density_ang3": 2.17, "gap's_further_change_eV": -0.012}, "bands": {"method": "Each method is a self-consistent run in VASP 6.6.1 (our patched build) on the structure above, with a Gaussian smearing of 0.08 eV and no spin–orbit coupling. Our own script unfolds its orbitals by projecting them on the host's Bloch states. A doped cell's band edge is where most of the weight of the host's edge state has gone, so the dopant's own states may lie in the gap beyond it. Where the dopant splits degenerate states, an edge or valley is the mean of those that fold onto one k-point of the cell. Changes are from the same cell with no dopant, and an edge's own shift is against the mean potential at the cores of the host's atoms beyond the dopant's neighbours. A share on an atom is that of the weight within all the atoms' spheres. Carriers count as free where over half of their orbital (or 35%, if that gives a whole number of them) lies on the host's few states nearest the edge, or nearly all on its nearest dozen, and the edge itself holds some. Two filled orbitals that share one such state evenly count as one. The plane waves reach 330 eV, with the PAW files Mo_sv, S_GW and Sb_GW. The undoped host's Fermi surface for that many carriers comes from fine k-meshes of its primitive cell, in the same method, at 0 K, and gives the rigid bands' values. The unfolded band's shift and slope at 2 pairs of k-points then give the values with the dopant, and those with the same carriers in a uniform background in its place. Those points lie away from the array's Bragg planes, on HSE06's surface for the nearest of 0.5, 1, 2 or 3 carriers in the cell. An ordered array also slows an orbital just by mixing in the host's states that it folds nearby, as a random alloy wouldn't. So the slope is divided by that which the same mixture of up to 14 of the nearest would have in the rigid bands. The Fermi level and the edges keep the array's repulsion between those states, except among nearly level ones, whose mean is taken. The optical mass is ne²/ε₀ωp², with ωp unscreened, so a measured plasma edge lies lower by about √ε∞. It has no enhancement by phonons. None of these functionals has the carriers' dynamical screening, which narrows a real doped crystal's gap, and only the hybrid has part of their exchange.", "known_error": "The masses missed our check against measured plasma energies: for 10 pairs of host and dopant, HSE06's median error was 32%, and the meta-GGAs' 19 to 34%. In HSE06, Mo in In₂O₃ got no mass, and counts as a miss. P in Ge was within 1%, Sn in In₂O₃ about 10% too light, C in GaAs 45% too heavy, and Nb in SrTiO₃ 65% too light. Two labs' masses for Al in ZnO themselves differ by a factor of 1.8. The rise of the absorption edge, or of the Fermi level over the valence edge, missed our check: for 10 donors in oxides and GaN, HSE06's was always above the measured one, by a median of 0.24 eV, or 82%, and the meta-GGAs' by 0.23 to 0.29 eV. It had the right order in 39 of the 41 pairs of one lab's samples that differ by over 0.05 eV. The gap's narrowing by carriers missed our check: for Si in β-Ga₂O₃ and Zn in GaAs, HSE06 gave only about 12% of that inferred from measurements, and the meta-GGAs about 5%. Which of a dopant's carriers are bound, and its own levels, weren't checked against measurements, and one dopant in a cell can't be a mixture of charge states. Mo on 6.25% of In₂O₃'s In sites has no free electrons here in HSE06, though measured Mo-doped films have 2 to 5×10²⁰ cm⁻³. In our tests on F in ZnO and Al in Si, a cutoff of 620 eV with finer grids moved the meta-GGAs' change of gap, Fermi level and mass by at most 1%. For Al in 54 atoms of Si, a finer k-mesh moved HSE06's by 3%, 1% and under 1%. The array's shape matters. For 147 dopants in two shapes of cell, scaled to one concentration, r²SCAN's change of gap differed by a median of 0.012 eV (28% of it), and for one in ten by over 0.04 eV, or more than its own size. Between two shapes of cell, for 120 donors and acceptors in r²SCAN, the dopant's effect on the Fermi level differed by a median of 0.006 eV (2% of its depth), and for one in ten by over 0.04 eV (9%). Its effect on the mass differed by under 4% of the mass for nine in ten. ", "HSE06, a screened hybrid": {"k_mesh": "2×2×2, shifted off Γ", "spin": "It was run without spin.", "outcome": "The dopant mixes so strongly with the host's valence band that its holes are neither clearly free nor clearly bound, so they are given no number, Fermi level or mass.", "undoped_gap_eV": 1.489, "gap_change_eV": -0.12, "conduction_edge": {"shift_eV": 0.003, "weight_kept_percent": 97, "on_the_dopant_percent": 1.0, "split_between": [{"shift_eV": -0.008, "weight_percent": 88}, {"shift_eV": 0.122, "weight_percent": 8}]}, "valence_edge": {"shift_eV": 0.123, "weight_kept_percent": 96, "on_the_dopant_percent": 2.9}, "next_valleys": [{"band": "conduction", "at": "K", "from_the_edge_when_undoped_eV": 0.001, "change_eV": 0.053}], "valence_band_at_the_level_that_one_hole_for_each_dopant_would_reach": {"slope_over_the_undoped_band's": 0.9, "at_each_pair_of_k_points": [0.89, 0.9], "with_only_the_seven_nearest_put_down_to_the_array": 0.88, "with_the_array's_own_slowing": 0.86, "weight_kept_percent": 80, "on_the_dopant_percent": 6.9, "mostly_in_its_shell": "p", "on_the_replaced_atom_when_undoped_percent": 0.7}}, "r²SCAN, a meta-GGA": {"k_mesh": "5×5×5, through Γ", "spin": "It was run without spin.", "outcome": "Each dopant gives 1 free hole to the host's valence band, or 7.7×10²⁰ cm⁻³.", "undoped_gap_eV": 1.03, "gap_change_eV": -0.072, "conduction_edge": {"shift_eV": 0.004, "weight_kept_percent": 96, "on_the_dopant_percent": 0.6, "split_between": [{"shift_eV": -0.008, "weight_percent": 87}, {"shift_eV": 0.116, "weight_percent": 9}]}, "valence_edge": {"shift_eV": 0.076, "weight_kept_percent": 96, "on_the_dopant_percent": 2.6}, "next_valleys": [{"band": "conduction", "at": "K", "from_the_edge_when_undoped_eV": 0.064, "change_eV": 0.049}], "free_holes": {"with_the_dopant": {"fermi_level_below_the_valence_edge_eV": 0.344, "fermi_level_below_the_conduction_edge_eV": 1.302, "optical_mass_in_electron_masses": 0.978, "unscreened_plasma_energy_eV": 1.04}, "undoped_in_a_uniform_background": {"gap_change_eV": 0.009, "fermi_level_below_the_valence_edge_eV": 0.38, "optical_mass_in_electron_masses": 0.842, "unscreened_plasma_energy_eV": 1.12}, "undoped_with_rigid_bands": {"fermi_level_below_the_valence_edge_eV": 0.382, "optical_mass_in_electron_masses": 0.839, "optical_mass_by_axis": {"across c": 0.78, "along c": 0.989}, "unscreened_plasma_energy_eV": 1.12, "states_at_the_fermi_level_per_eV_cm3": 3.4e+21}, "rigid_bands'_change_with_spin_orbit_coupling": {"fermi_level's_depth_eV": 0.0, "optical_mass_percent": 0}}, "band_at_the_fermi_surface": {"slope_over_the_undoped_band's": 0.86, "at_each_pair_of_k_points": [0.85, 0.86], "with_only_the_seven_nearest_put_down_to_the_array": 0.84, "with_the_array's_own_slowing": 0.81, "weight_kept_percent": 78, "on_the_dopant_percent": 6.8, "mostly_in_its_shell": "p", "on_the_replaced_atom_when_undoped_percent": 0.7}}, "TASK, a meta-GGA made for band gaps": {"k_mesh": "5×5×5, through Γ", "spin": "It was run without spin.", "outcome": "Each dopant gives 1 free hole to the host's valence band, or 7.7×10²⁰ cm⁻³.", "undoped_gap_eV": 1.225, "gap_change_eV": -0.092, "conduction_edge": {"shift_eV": -0.005, "weight_kept_percent": 94, "on_the_dopant_percent": 0.5, "split_between": [{"shift_eV": -0.015, "weight_percent": 85}, {"shift_eV": 0.084, "weight_percent": 8}]}, "valence_edge": {"shift_eV": 0.087, "weight_kept_percent": 96, "on_the_dopant_percent": 2.5}, "next_valleys": [{"band": "conduction", "at": "K", "from_the_edge_when_undoped_eV": -0.072, "change_eV": 0.063}], "free_holes": {"with_the_dopant": {"fermi_level_below_the_valence_edge_eV": 0.358, "fermi_level_below_the_conduction_edge_eV": 1.491, "optical_mass_in_electron_masses": 0.942, "unscreened_plasma_energy_eV": 1.06}, "undoped_in_a_uniform_background": {"gap_change_eV": 0.007, "fermi_level_below_the_valence_edge_eV": 0.399, "optical_mass_in_electron_masses": 0.806, "unscreened_plasma_energy_eV": 1.15}, "undoped_with_rigid_bands": {"fermi_level_below_the_valence_edge_eV": 0.4, "optical_mass_in_electron_masses": 0.804, "optical_mass_by_axis": {"across c": 0.747, "along c": 0.951}, "unscreened_plasma_energy_eV": 1.15, "states_at_the_fermi_level_per_eV_cm3": 3.2e+21}}, "band_at_the_fermi_surface": {"slope_over_the_undoped_band's": 0.85, "at_each_pair_of_k_points": [0.85, 0.86], "with_only_the_seven_nearest_put_down_to_the_array": 0.83, "with_the_array's_own_slowing": 0.8, "weight_kept_percent": 77, "on_the_dopant_percent": 6.4, "mostly_in_its_shell": "p", "on_the_replaced_atom_when_undoped_percent": 0.7}, "notes": ["In this method the undoped conduction band has another state 0.07 eV further into the gap than the edge that is followed, and so a narrower gap than is given."]}, "LAK, a meta-GGA made for gaps and bonding": {"k_mesh": "5×5×5, through Γ", "spin": "It was run without spin.", "outcome": "Each dopant gives 1 free hole to the host's valence band, or 7.7×10²⁰ cm⁻³.", "undoped_gap_eV": 1.08, "gap_change_eV": -0.085, "conduction_edge": {"shift_eV": 0.005, "weight_kept_percent": 96, "on_the_dopant_percent": 0.6, "split_between": [{"shift_eV": -0.007, "weight_percent": 86}, {"shift_eV": 0.112, "weight_percent": 9}]}, "valence_edge": {"shift_eV": 0.089, "weight_kept_percent": 95, "on_the_dopant_percent": 3.0}, "next_valleys": [{"band": "conduction", "at": "K", "from_the_edge_when_undoped_eV": 0.039, "change_eV": 0.055}], "free_holes": {"with_the_dopant": {"fermi_level_below_the_valence_edge_eV": 0.348, "fermi_level_below_the_conduction_edge_eV": 1.343, "optical_mass_in_electron_masses": 0.956, "unscreened_plasma_energy_eV": 1.05}, "undoped_in_a_uniform_background": {"gap_change_eV": 0.005, "fermi_level_below_the_valence_edge_eV": 0.385, "optical_mass_in_electron_masses": 0.836, "unscreened_plasma_energy_eV": 1.13}, "undoped_with_rigid_bands": {"fermi_level_below_the_valence_edge_eV": 0.386, "optical_mass_in_electron_masses": 0.834, "optical_mass_by_axis": {"across c": 0.78, "along c": 0.969}, "unscreened_plasma_energy_eV": 1.13, "states_at_the_fermi_level_per_eV_cm3": 3.3e+21}}, "band_at_the_fermi_surface": {"slope_over_the_undoped_band's": 0.87, "at_each_pair_of_k_points": [0.86, 0.88], "with_only_the_seven_nearest_put_down_to_the_array": 0.86, "with_the_array's_own_slowing": 0.82, "weight_kept_percent": 80, "on_the_dopant_percent": 6.8, "mostly_in_its_shell": "p", "on_the_replaced_atom_when_undoped_percent": 0.6}}, "agreement": "The methods that give one agree on the number of free carriers. At the undoped lattice the gap narrows in HSE06, r²SCAN, TASK and LAK. Against the rigid bands', the optical mass rises in r²SCAN, TASK and LAK."}, "run_times": ["PBEsol relaxation of a doped cell in VASP, 6 runs (72 atoms): 698 to 1,100 s each on 8 vCPUs (AMD EPYC).", "r²SCAN+rVV10 relaxation of a doped cell in VASP, 2 runs (72 atoms): 1,434 to 2,807 s each on 32 vCPUs (AMD EPYC, Intel Xeon).", "r²SCAN bands of the doped cell in VASP (72 atoms): 1,289 s on 32 vCPUs (AMD EPYC).", "r²SCAN+rVV10 stress of the doped cell in VASP (72 atoms): 1,208 s on 32 vCPUs (AMD EPYC).", "r²SCAN+rVV10 stress of the undoped cell in VASP (72 atoms): 1,546 s on 32 vCPUs (AMD EPYC).", "r²SCAN bands of the undoped cell in VASP (72 atoms): 1,146 s on 32 vCPUs (Intel Xeon).", "r²SCAN bands of the undoped cell with carriers in a uniform background in VASP (72 atoms): 1,047 s on 32 vCPUs (AMD EPYC).", "TASK bands of the doped cell in VASP (72 atoms): 948 s on 32 vCPUs (Intel Xeon).", "TASK bands of the undoped cell in VASP (72 atoms): 1,119 s on 32 vCPUs (AMD EPYC).", "TASK bands of the undoped cell with carriers in a uniform background in VASP (72 atoms): 1,542 s on 32 vCPUs (AMD EPYC).", "LAK bands of the doped cell in VASP (72 atoms): 1,484 s on 32 vCPUs (Intel Xeon).", "LAK bands of the undoped cell in VASP (72 atoms): 828 s on 32 vCPUs (AMD EPYC).", "LAK bands of the undoped cell with carriers in a uniform background in VASP (72 atoms): 1,079 s on 32 vCPUs (AMD EPYC).", "HSE06 bands of the doped cell in VASP (72 atoms): 8,417 s on 32 vCPUs (Intel Xeon).", "HSE06 bands of the undoped cell in VASP (72 atoms): 6,983 s on 32 vCPUs (AMD EPYC).", "HSE06 bands of the undoped cell with carriers in a uniform background in VASP (72 atoms): 7,673 s on 32 vCPUs (AMD EPYC)."]}